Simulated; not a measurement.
{"formula": "Sc5NiPt4", "space_group": "P4/mmm", "property": "relaxed structure and formation energy", "method": {"name": "r²SCAN", "program": "our DFT code", "known_error": "On alloys and other crystals with few anions or none in our tests, it missed measured formation enthalpies by 0.05 eV per atom and volumes by 1.5% on average. Its competing phases and elements may have used any of our builds. Put on one zero, their energies agreed within 0.13 meV per atom in nine of ten, but about one magnetic run in fifty ended in another state."}, "notes": ["A learned potential took the relaxation's first steps, and DFT finished it. No distortion of lower symmetry was looked for, except any that an order of spins or orbitals brings, so the crystal may be unstable against one.", "The values with spin–orbit coupling rest on a further run, with no atom moved. All the others leave it out. In our tests on six compounds, our DFT code and VASP differed by 0.01 eV per atom on average in the coupling's effect on the formation energy.", "The hull is built from a list of measured and predicted phases of these elements, in the same method. Most of those were relaxed by a learned potential and then loosely by DFT, which in a few left the potential's cell as it was.", "In our tests the cohesive energies of 22 transition metals missed by 0.4 eV per atom on average, and a compound carries its elements' errors in proportion.", "The states at the Fermi level are averaged over about 0.1 eV.", "A label such as Sc1 counts that element's sites, in the structure's order.", "The formation energy is relative to hcp Sc (ferromagnetic in r²SCAN, unlike the real metal; the moments lower that metal by about 40 meV per Sc atom), ferromagnetic fcc Ni and fcc Pt.", "Our list of phases has no other structure of this formula, so none was compared."], "values": {"formation_energy_eV_per_atom": -1.136, "energy_above_hull_meV_per_atom": 18, "cohesive_energy_eV_per_atom": 5.89, "band_gap_eV": 0.0, "states_at_fermi_level_per_eV_per_atom": 0.57, "unenhanced_sommerfeld_coefficient_mJ_per_K2_per_mol_of_atoms": 1.33, "density_g_per_cm3": 10.2, "volume_Å3_per_atom": 17.31, "magnetic_order": "none", "formation_energy_with_spin_orbit_eV_per_atom": -1.117, "band_gap_with_spin_orbit_eV": 0.0, "states_at_fermi_level_with_spin_orbit_per_eV_per_atom": 0.56, "dimensions_of_bonding": 3, "is_polar": false, "nearest_neighbours_Å": {"Sc–Ni": 2.77, "Sc–Pt": 2.83}, "neighbours": {"Sc1": "8 Pt at 2.84 Å and 6 Sc (4 at 3.26 and 2 at 3.31 Å)", "Sc2": "8 Pt at 2.84 Å and 6 Sc (4 at 3.26, 1 at 3.28 and 1 at 3.31 Å)", "Sc3": "4 Ni at 2.77 Å, 4 Pt at 2.83 Å and 6 Sc (1 at 3.07, 4 at 3.26 and 1 at 3.28 Å)", "Ni": "8 Sc at 2.77 Å, 2 Pt at 3.17 Å and 4 Ni at 3.26 Å", "Pt1": "8 Sc at 2.84 Å and 6 Pt (4 at 3.26, 1 at 3.30 and 1 at 3.31 Å)", "Pt2": "8 Sc (4 at 2.83 and 4 at 2.84 Å), 1 Ni at 3.17 Å and 5 Pt (4 at 3.26 and 1 at 3.30 Å)"}, "lowest_mixture_of_other_formulas": [{"formula": "ScPt", "space_group": "Cmcm", "share_of_atoms": 0.6, "formation_energy_eV_per_atom": -1.32, "structure_is_from": "OQMD"}, {"formula": "Sc3Pt2", "space_group": "P-3m1", "share_of_atoms": 0.25, "formation_energy_eV_per_atom": -1.157, "structure_is_from": "OQMD"}, {"formula": "ScNi2", "space_group": "Fd-3m", "share_of_atoms": 0.15, "formation_energy_eV_per_atom": -0.488, "structure_is_from": "the Materials Project"}], "energy_above_that_mixture_meV_per_atom": 18}, "structure": {"cell": {"a": 3.265, "c": 16.247}, "sites": [["Sc", "1a", 0, 0, 0], ["Sc", "2g", 0, 0, 0.2035], ["Sc", "2g", 0, 0, 0.4055], ["Ni", "1d", 0.5, 0.5, 0.5], ["Pt", "2h", 0.5, 0.5, 0.102], ["Pt", "2h", 0.5, 0.5, 0.3049]], "relaxed_in": "r²SCAN", "before_relaxation": {"source": "a calculated one from the Alexandria database", "space_group": "P4/mmm", "cell": {"a": 3.24, "c": 16.783}, "sites": [["Sc", "1a", 0, 0, 0], ["Sc", "2g", 0, 0, 0.2042], ["Sc", "2g", 0, 0, 0.4064], ["Ni", "1d", 0.5, 0.5, 0.5], ["Pt", "2h", 0.5, 0.5, 0.1022], ["Pt", "2h", 0.5, 0.5, 0.3049]]}}, "notes_on_the_results": {"notes": ["The ScPt in the mixture lies 15 meV per atom below a measured form, which is in space group Pm-3m (COD 1523662).", "The relaxed crystal is itself among the listed phases, one from Alexandria.", "No lower state came from starting with parallel or opposed spins."]}, "run_times": {"relaxation_and_ground_state": ["The learned potential PET-OMat, first guess at the structure, which DFT may not use (10 atoms): 8 s on 4 vCPUs (AMD EPYC).", "Our DFT code, r²SCAN single point, 6 runs (10 atoms): from 10 s (256 k-points, light settings) to 27 s (256 k-points, spin-polarised, light settings) on 4 vCPUs (AMD EPYC), summing to 1.9 min.", "Our DFT code, r²SCAN single point, 4 runs (20 atoms, 128 k-points, spin-polarised, light settings): 14 to 20 s each on 16 vCPUs (AMD EPYC), summing to 71 s.", "Our DFT code, r²SCAN relaxation (10 atoms, 256 k-points, 4 steps): 8 s on 16 vCPUs (AMD EPYC).", "Our DFT code, r²SCAN single point with band energies (10 atoms, 288 k-points, bands at 141 k-points): 9 s on 16 vCPUs (AMD EPYC).", "Our DFT code, r²SCAN single point with density of states (10 atoms, 98 k-points, 784-point k-mesh for the density of states): 16 s on 4 vCPUs (AMD EPYC).", "Our DFT code, r²SCAN+SOC single point with density of states (10 atoms, 98 k-points, 784-point k-mesh for the density of states): 20 s on 16 vCPUs (AMD EPYC).", "Together these used 38 vCPU-minutes."]}}